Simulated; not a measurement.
{"formula": "MnNi", "space_group": "P4/mmm", "property": "relaxed structure and ground state", "method": {"name": "PBE+D3", "program": "dft", "in_general": "The crystal is relaxed with density functional theory in a plane-wave PAW code, using PBE+D3, with spin. That is PBE, a GGA functional, with the D3(BJ) correction for dispersion forces. DFT starts from a learned potential's guess (PET-MAD or PET-OMat) where that lies near the starting structure, and from the starting structure too where the guess goes far. A few collinear magnetic orders are tried wherever a moment survives, and the relaxation keeps the starting symmetry unless such an order lowers it. All this is at 0 K, for perfectly ordered crystals, without zero-point energy, spin–orbit coupling or a Hubbard U."}, "values": {"volume_Å3_per_atom": 11.29, "density_g_per_cm3": 8.35, "formation_energy_eV_per_atom": -0.159, "band_gap_eV": 0.0, "magnetic_order": "antiferromagnetic", "net_spin_moment_μB_per_formula_unit": 0.0, "largest_atomic_spin_moment_μB": 2.96}, "structure": {"cell": {"a": 2.519, "c": 3.56}, "sites": [["Mn", "1a", 0, 0, 0], ["Ni", "1d", 0.5, 0.5, 0.5]], "relaxed_in": "PBE+D3", "starting_structure": "a calculated one from the Open Quantum Materials Database", "before_relaxation": {"space_group": "P4/mmm", "cell": {"a": 2.703, "c": 3.289}, "sites": [["Mn", "1a", 0, 0, 0], ["Ni", "1d", 0.5, 0.5, 0.5]]}}, "notes_on_the_results": {"notes": ["Relaxed MnNi: space group P4/mmm, 2 atoms in the primitive cell, 11.29 Å³ per atom, 8.35 g/cm³", "Neighbours: Mn has 8 Ni at 2.52 Å and 4 Mn at 2.52 Å [cuboctahedron]. Ni has 8 Mn at 2.52 Å and 4 Ni at 2.52 Å [cuboctahedron].", "DFT ends in this structure both from the starting structure and from a learned potential's guess.", "Formation energy: −0.159 eV per atom, from antiferromagnetic γ-Mn (space group I4/mmm, not its usual form) and ferromagnetic fcc Ni (space group Fm-3m).", "Magnetism: antiferromagnetic, with no net moment. Spins are opposed in all of the Mn–Mn pairs at 2.52 Å and in none at 3.56 Å. The spins form alternating (110) layers, 1.8 Å apart. The moments within atomic spheres, whose radii are about 0.4 of each atom's shortest bond and so grow with it, are Mn ±2.96 μB.", "This is the lowest state found from 19 collinear starts. On one structure from earlier in the search, far from the final one, rougher runs with fewer k-points give the states these energies in meV per Mn, by the share of Mn–Mn pairs that are opposed: this order (all at 2.52 Å and half at 3.08 Å), −245; all at 2.52 Å and none at 3.08 Å, −180; all at 2.52 Å and all at 3.08 Å, −156; parallel, 0. With each relaxed and with the full k-points, this state lies 330 meV per Mn below parallel spins. The list leaves out further states, from +16.9 up.", "Band gap (PBE+D3): none, so it is a metal. Its electrons could fill whole bands, but these overlap the next by at least 1.67 eV. The density of states at the Fermi level, averaged over about 0.1 eV, is 0.22 per eV per atom."]}, "run_times": {"this_calculation": ["The learned potential PET-OMat, first guess at the structure, which DFT may not use (2 atoms): 12 s on 4 vCPUs (AMD EPYC).", "PBE+D3 single point, 30 runs (spin-polarised): from 3 s (2 atoms, 320 k-points) to 17 s (8 atoms, 576 k-points, light settings) on 4 vCPUs (AMD EPYC), summing to 3.1 min.", "PBE+D3 relaxation, 11 runs (spin-polarised): from 6 s (2 atoms, 1,372 k-points, 7 steps) to 25 s (2 atoms, 8,192 k-points, 9 steps) on 4 vCPUs (AMD EPYC), summing to 2.5 min.", "PBE+D3 relaxation, 3 runs (4 atoms, spin-polarised): from 12 s (4,394 k-points, 4 steps) to 17 s (4,800 k-points, 6 steps) on 16 vCPUs, summing to 43 s.", "PBE+D3 single point (2 atoms, 2,178 k-points, spin-polarised, light settings): 7 s on 4 vCPUs (AMD EPYC).", "PBE+D3 single point with band energies (4 atoms, 4,394 k-points, bands at 398 k-points, spin-polarised): 16 s on 4 vCPUs (AMD EPYC).", "s-dftd3, D3 dispersion energies at several volumes (4 atoms): 1 s on 4 vCPUs (AMD EPYC).", "Together these used 36 vCPU-minutes."]}}